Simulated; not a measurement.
{"formula": "Co3Ni7", "space_group": "C2/m", "property": "electric field gradients and quadrupole couplings", "method": {"name": "r²SCAN", "program": "our DFT code", "known_error": "In our tests on 74 crystals, none a known magnet or with a U, 83 quadrupole couplings lay typically 10% from the measured ones, but small ones can be far off, and in four salts with nearly degenerate d orbitals Fe's Mössbauer splittings were mostly 1.6 to 3 times too large."}, "notes": ["The gradients are for atoms at rest. Vzz is the tensor's principal value of largest size. A coupling is the size of eQVzz/h, for the isotope's tabulated quadrupole moment Q (Stone, IAEA, INDC(NDS)-0833, 2021). A site's number counts its element's sites in the structure's order.", "The gradient at Ni1, Ni2, Ni3 and Ni4 is less sure than the known error says. In our repeats of gradients over 0.3 × 10²¹ V/m² that passed our other checks, our DFT code's and VASP's sizes differed by over a quarter at 17 of 48 sites of Ni and 12 of 44 of Ir, against 4% of all others.", "The gradients are those of the magnetic state, whose order, uneven filling of the orbitals or slight distortion can give a site a gradient or an asymmetry that the structure's symmetry forbids. Where it makes a site's atoms differ, the largest is given. An NQR line leaves out the hyperfine field of that order, which would split it.", "The remaining notes are on the crystal's structure and ground state.", "r²SCAN puts the magnetic metals Cr, Fe and Co too low in energy beside many of their compounds, so one that has been made can seem unstable, most of all where that element is among its competing phases.", "r²SCAN can give a metal moments that are too large, or that the real one lacks, and can choose the wrong order."], "caution": "Some of these results are doubtful; see the notes after them.", "structure": {"cell": {"a": 12.503, "b": 3.484, "c": 4.932, "beta": 99.43}, "sites": [["Co", "2a", 0, 0, 0], ["Co", "4i", 0.2034, 0, 0.5995], ["Ni", "2c", 0, 0, 0.5], ["Ni", "4i", 0.1989, 0, 0.0984], ["Ni", "4i", 0.4002, 0, 0.7001], ["Ni", "4i", 0.401, 0, 0.2025]], "relaxed_in": "r²SCAN", "starting_structure": "a calculated one from the Alexandria database"}, "values": {"sites": {"Co1": {"Vzz_1e21_V_per_m2": 3.92, "asymmetry": 0.59, "Vzz_axis": "at 45° to its shortest bond (to Ni)", "isotope": "59Co", "quadrupole_coupling_size_MHz": 39.8, "highest_NQR_line_MHz": 8.22}, "Co2": {"Vzz_1e21_V_per_m2": -1.91, "asymmetry": 0.52, "Vzz_axis": "at 90° to its shortest bond (to Co)", "isotope": "59Co", "quadrupole_coupling_size_MHz": 19.4, "highest_NQR_line_MHz": 4.04}, "Ni1": {"Vzz_1e21_V_per_m2": -1.55, "asymmetry": 0.08, "isotope": "61Ni", "quadrupole_coupling_size_MHz": 6.07, "highest_NQR_line_MHz": 3.04}, "Ni2": {"Vzz_1e21_V_per_m2": -0.96, "asymmetry": 0.37, "isotope": "61Ni", "quadrupole_coupling_size_MHz": 3.76, "highest_NQR_line_MHz": 1.92}, "Ni3": {"Vzz_1e21_V_per_m2": 1.04, "asymmetry": 0.26, "isotope": "61Ni", "quadrupole_coupling_size_MHz": 4.08, "highest_NQR_line_MHz": 2.06}, "Ni4": {"Vzz_1e21_V_per_m2": -0.79, "asymmetry": 0.51, "isotope": "61Ni", "quadrupole_coupling_size_MHz": 3.1, "highest_NQR_line_MHz": 1.61}}}, "ground_state": {"method": "r²SCAN", "program": "our DFT code", "energy_above_hull_meV_per_atom": 18, "magnetic_order": "ferromagnetic"}, "notes_on_the_results": {"notes": ["By Löwdin's projections, Co1's d orbitals hold 7.70 electrons, and dxy + dx²−y² − (dxz + dyz)/2 − dz² is +0.14, with z along the axis of Vzz; Co2's d orbitals hold 7.73 electrons, and dxy + dx²−y² − (dxz + dyz)/2 − dz² is −0.07, with z along the axis of Vzz. These counts move charge from anions to cations, so they compare only between sites with like neighbours, and to about 0.03 electron. A positive imbalance makes Vzz more positive, but uneven p orbitals, which aren't counted, often outweigh it.", "At Ni1, Ni2, Ni3 and Ni4, a coarser mesh of k-points may change the gradient by up to a quarter, or by 0.04 × 10²¹ V/m² where it is small."]}, "run_times": {"this_property": ["Our DFT code, r²SCAN single point with electric field gradients, 2 runs (10 atoms, spin-polarised): 3.2 min (1,920 k-points) and 4.0 min (3,900 k-points) on 16 vCPUs (AMD EPYC).", "Our DFT code, r²SCAN single point (10 atoms, 864 k-points, spin-polarised): 2.3 min on 16 vCPUs (AMD EPYC).", "Together these used 2.5 vCPU-hours."]}}